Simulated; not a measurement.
{"formula": "CsOH", "space_group": "P2_1/m", "property": "effective masses", "method": {"name": "r²SCAN+rVV10 without spin–orbit coupling or phonons, as the bare bands' conductivity masses, averaged over each edge's carriers at 300 K", "program": "The DFT code and BoltzTraP2 26.3.1", "known_error": "In our tests against HSE06 with spin–orbit coupling, r²SCAN's mean masses were 8% off for the electrons of 12 semiconductors and 13% off for the holes of nine, which were mostly too light."}, "notes": ["A carrier's mass is the harmonic mean over directions.", "The distance to the next band is the least at one k-point, among the states within 0.1 eV of the edge.", "Coordinates of k are in the reciprocal axes of the conventional cell.", "The remaining notes are on the crystal's structure and ground state.", "The gap in r²SCAN+rVV10 is typically 20 to 30% too narrow, by our tests."], "caution": "The crystal's structure or ground state is in some doubt; see the notes after the results.", "values": {"electron_mass_mₑ": 0.39, "electron_masses_by_direction_mₑ": {"at 4° from the normal to the ab plane": 0.37, "at 4° from a": 0.4, "along b": 0.41}, "electron_density_of_states_mass_mₑ": 0.39, "effective_density_of_conduction_states_at_300_K_per_cm3": 6.1e+18, "conduction_bottom_at": "Γ", "distance_to_the_next_conduction_band_eV": 0.3, "hole_mass_mₑ": 2.4, "hole_masses_by_direction_mₑ": {"along b": 1.6, "at 5° from a": 2.2, "at 5° from the normal to the ab plane": 6.4}, "hole_density_of_states_mass_mₑ": 5.1, "effective_density_of_valence_states_at_300_K_per_cm3": 2.9e+20, "valence_top_at": "zone-boundary point k = (0, 0, 0.5)", "distance_to_the_next_valence_band_eV": 0.0}, "structure": {"cell": {"a": 4.39, "b": 4.379, "c": 6.215, "beta": 106.75}, "sites": [["Cs", "2e", 0.1598, 0.25, 0.2857], ["O", "2e", 0.3527, 0.25, 0.7715], ["H", "2e", 0.4769, 0.25, 0.9271]], "relaxed_in": "r²SCAN+rVV10", "starting_structure": "a calculated one from the Alexandria database"}, "ground_state": {"method": "r²SCAN+rVV10", "program": "dft", "energy_above_hull_meV_per_atom": 24, "magnetic_order": "none"}, "notes_on_the_results": {"notes": ["The remaining notes are on the crystal's structure and ground state.", "The crystal lies 24 meV per atom above another structure of this formula, one from the Materials Project in space group Cmc2_1."]}, "run_times": {"this_property": ["r²SCAN+rVV10 single point with band energies (6 atoms, 90 k-points, bands at 135 k-points): 6 s on 4 vCPUs (Intel Xeon).", "r²SCAN+rVV10 single point with band energies, 4 runs (6 atoms, 90 k-points): from 5 s (bands at 267 k-points) to 6 s (bands at 320 k-points) on 16 vCPUs (Intel Xeon), summing to 23 s.", "BoltzTraP2, band interpolation and Boltzmann transport (6 atoms, 6 bands, 667 irreducible k-points): 14 s on 4 vCPUs (AMD EPYC).", "Together these used 7.5 vCPU-minutes."]}}